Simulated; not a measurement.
{"formula": "K2TlAsBr6", "space_group": "R3", "property": "refractive index and optical absorption", "method": {"name": "r²SCAN with spin–orbit coupling, by independent particles, with the shift that would give HSE06's gap without the coupling, and without excitons, local fields or phonons", "program": "dft", "known_error": "In our tests it missed 15 measured gaps of compounds of Tl, Pb or Bi by 0.4 eV on average, mostly too low, and eight refractive indices were 4% too high."}, "notes": ["Each transition is smeared by 0.1 eV, which limits how well an onset is placed.", "In our tests on five halides of Tl or Pb, HSE06's gap with the coupling was 0.4 to 1.0 eV narrower than the measured one.", "The remaining notes are on the crystal's structure and ground state.", "Without spin–orbit coupling, the gap in r²SCAN+rVV10 of a halide of Tl or Pb is typically about 10% too narrow.", "With spin–orbit coupling a gap in r²SCAN+rVV10 is usually too narrow, so it needn't be nearer the real one than the gap without."], "caution": "Some of these results are doubtful; see the notes after them.", "values": {"refractive_index_at_long_wavelengths": 2.21, "electronic_permittivity": 4.86, "refractive_index_at_589_nm": 2.51, "refractive_index_at_589_nm_by_polarisation": {"across c": 2.52, "along c": 2.49}, "birefringence_at_long_wavelengths": 0.023, "birefringence_at_589_nm": 0.038, "abbe_number": null, "onset_of_direct_absorption_at_1_per_μm_eV": 1.96, "onset_above_band_gap_eV": 0.09, "onset_of_direct_absorption_at_10_per_μm_eV": 2.7, "direct_absorption_at_589_nm_per_μm": 1.5, "efficiency_of_an_ideal_solar_cell_0.5_μm_thick_by_direct_absorption_percent": 21.9}, "structure": {"cell": {"a": 7.926, "c": 19.269}, "sites": [["K", "3a", 0, 0, 0], ["K", "3a", 0, 0, 0.4879], ["Tl", "3a", 0, 0, 0.2133], ["As", "3a", 0, 0, 0.707], ["Br", "9b", 0.0311, 0.419, 0.4504], ["Br", "9b", 0.0856, 0.7068, 0.292]], "relaxed_in": "r²SCAN+rVV10", "starting_structure": "a calculated one from the Alexandria database"}, "ground_state": {"method": "r²SCAN+rVV10", "program": "dft", "energy_above_hull_meV_per_atom": 46, "magnetic_order": "none"}, "notes_on_the_results": {"notes": ["Every transition is moved up by 0.34 eV, which without the coupling would make the least direct gap 2.21 eV, as in HSE06. The coupling narrows r²SCAN's least direct gap by 0.33 eV, to 1.53 eV, which the shift makes 1.87 eV. It narrows r²SCAN's band gap by 0.34 eV, and the same change turns the 2.21 eV in HSE06 into 1.87 eV.", "Some polarisation reaches 1 per μm at 1.95 eV, and at 2.16 eV all of them do, a spread of 0.21 eV. By axis, it is first reached at 1.95 eV across c and 2.16 eV along c. In between, the strongest absorption falls back to 1.7 per μm, at 2.14 eV.", "Up to 9 eV, the mean ε₂, smoothed by 0.1 eV, has peaks of 5.4 at 3.5 eV and 5.4 at 4.6 eV.", "Light of 589 nm lies above the direct gap, so the index there is the real part of a complex one, which we haven't tested and which can change fast with the wavelength. The mean index rises by 0.2837 from 656 to 486 nm, for an Abbe number of 5.3, which doesn't count, since the crystal absorbs at or near those wavelengths.", "Sunlight (AM1.5G) offers 17.8 mA/cm² above the band gap of 1.87 eV, of which a film 500 nm thick on a mirror, with no reflection at its front, absorbs 15.2. With only the radiative loss of a perfect absorber with that gap, a film's efficiency would be 21.9%.", "Without the coupling, by the same functional and shift, absorption would reach 1 per μm at 2.24 eV, which is 0.03 eV above its band gap of 2.21 eV; the spread between polarisations would be 0.15 eV; the index at 589 nm would be 2.47; a film's efficiency would be 17.3%."]}, "run_times": {"this_property": ["r²SCAN single point, 2 runs (10 atoms): 13 s (3×3×3 k-mesh) and 21 s (5×5×5 k-mesh) on 4 vCPUs (Intel Xeon).", "r²SCAN single point with band energies, 2 runs (10 atoms, 3×3×3 k-mesh): 11 s (bands at 3 k-points) and 31 s (bands at 46 k-points) on 4 vCPUs (Intel Xeon).", "HSE06 single point with band energies (10 atoms, 3×3×3 k-mesh, bands at 1 k-point): 26 s on 16 vCPUs (Intel Xeon).", "r²SCAN+SOC single point with band energies (10 atoms, 3×3×3 k-mesh, with a search for the band edges over many further k-points): 11 s on 16 vCPUs (Intel Xeon).", "r²SCAN+SOC single point with independent-particle optics (10 atoms, 4×4×4 k-mesh, 12×12×12 k-mesh for the optics, 208 bands): 16 min on 16 vCPUs (Intel Xeon).", "r²SCAN single point with independent-particle optics (10 atoms, 4×4×4 k-mesh, 12×12×12 k-mesh for the optics, 104 bands): 2.0 min on 16 vCPUs (Intel Xeon).", "r²SCAN single point with independent-particle optics (10 atoms, 4×4×4 k-mesh, 104 bands, k·p interpolation between the k-points): 57 s on 4 vCPUs (Intel Xeon).", "Together these used 5.0 vCPU-hours."]}}